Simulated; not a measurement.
{"formula": "Ba3HoPu2O9", "space_group": "P-3m1", "property": "relaxed structure and formation energy", "method": {"name": "r²SCAN", "program": "our DFT code", "known_error": "On compounds of Pa to Cm in our tests, with or without rVV10, it missed over 50 measured formation enthalpies by 0.07 to 0.08 eV per atom and 147 volumes by 2.2% on average."}, "notes": ["A learned potential took the relaxation's first steps, and DFT finished it. No distortion of lower symmetry was looked for, except any that an order of spins or orbitals brings, so the crystal may be unstable against one.", "The hull is built from a list of measured and predicted phases of these elements, in the same method. Most of those were relaxed by a learned potential and then loosely by DFT, which in a few left the potential's cell as it was.", "The density takes Pu's mass number as 244.", "The states at the Fermi level are averaged over about 0.1 eV.", "A label such as Ba1 counts that element's sites, in the structure's order.", "Our list of phases has no other structure of this formula, so none was compared.", "Ho is calculated as trivalent, with its 4f electrons held in the core, so their moment and levels are left out. Its PAW file is pslibrary's, regenerated with an added f projector that was set by agreement with VASP.", "Holding 4f in the core leaves false steps in formation energy from one lanthanide to the next. In our tests against measurement, and relative to La₂O₃, the sesquioxides in plain r²SCAN are bound too weakly by 0.4 eV for each Pr, 0.25 for Nd and 0.1 for Sm, and too strongly by up to 0.1 for Tb to Er and 0.2 for Tm. Gd's and Lu's, with 4f in the valence, are 0.15 and 0.2 too weak on that scale. The steps are smaller in alloys. The energy above the hull mostly cancels these steps. A frozen 4f shell overstates the lanthanides' contraction.", "A partly filled 5f shell has several states in r²SCAN, and a calculation can end in one that is up to 0.1 eV per atom above the lowest, with another gap and another ranking of the magnetic orders.", "The moments on plutonium are the spins alone, without the orbital moment, which opposes the spin and is usually as large or larger. The real moments on plutonium, and their order, may be quite different, or they may vanish.", "Plutonium has no stable isotope, so this crystal is radioactive.", "r²SCAN can give a metal moments that are too large, or that the real one lacks, and can choose the wrong order."], "values": {"formation_energy_eV_per_atom": -3.342, "energy_above_hull_meV_per_atom": 16, "band_gap_eV": 0.0, "states_at_fermi_level_per_eV_per_atom": 0.74, "unenhanced_sommerfeld_coefficient_mJ_per_K2_per_mol_of_atoms": 1.76, "density_g_per_cm3": 8.09, "volume_Å3_per_atom": 16.53, "magnetic_order_without_4f_moments": "antiferromagnetic", "kind_of_order_is_decided_in_this_method": true, "net_moment_without_4f_moments_μB_per_formula_unit": 0.0, "dimensions_of_bonding": 3, "is_polar": false, "nearest_neighbours_Å": {"Pu–O": 2.13, "Ho–O": 2.22, "Ba–O": 3.02}, "neighbours": {"Ba1": "12 O (6 at 3.08 and 6 at 3.09 Å) [BaO₁₂ cuboctahedron]", "Ba2": "12 O (3 at 3.02, 6 at 3.08 and 3 at 3.14 Å) [BaO₁₂ cuboctahedron]", "Ho": "6 O at 2.22 Å [HoO₆ octahedron]", "Pu": "6 O (3 at 2.13 and 3 at 2.18 Å) [PuO₆ octahedron]", "O1": "2 Pu at 2.18 Å (180° apart) and 4 Ba (2 at 3.08 and 2 at 3.14 Å)", "O2": "1 Pu at 2.13 Å, 1 Ho at 2.22 Å and 4 Ba (1 at 3.02, 2 at 3.08 and 1 at 3.09 Å)"}, "shortest_distances_of_other_pairs_Å": {"Ba–Pu": 3.7, "Ba–Ho": 3.75}, "lowest_mixture_of_other_formulas": [{"formula": "Ba2HoPuO6", "space_group": "Fm-3m", "share_of_atoms": 0.667, "formation_energy_eV_per_atom": -3.367, "structure_is_by_analogy": true}, {"formula": "BaPuO3", "space_group": "Pnma", "share_of_atoms": 0.333, "formation_energy_eV_per_atom": -3.34, "structure_is_from": "the Materials Project"}], "energy_above_that_mixture_meV_per_atom": 16}, "structure": {"cell": {"a": 6.158, "c": 7.551}, "sites": [["Ba", "1a", 0, 0, 0], ["Ba", "2d", "1/3", "2/3", 0.3425], ["Ho", "1b", 0, 0, 0.5], ["Pu", "2d", "1/3", "2/3", 0.8321], ["O", "3e", 0.5, 0, 0], ["O", "6i", 0.1698, 0.8302, 0.6692]], "relaxed_in": "r²SCAN", "before_relaxation": {"source": "a calculated one from the Alexandria database", "space_group": "P-3m1", "cell": {"a": 6.197, "c": 7.598}, "sites": [["Ba", "1a", 0, 0, 0], ["Ba", "2d", "1/3", "2/3", 0.3423], ["Ho", "1b", 0, 0, 0.5], ["Pu", "2d", "1/3", "2/3", 0.8334], ["O", "3e", 0.5, 0, 0], ["O", "6i", 0.1701, 0.8299, 0.6701]]}}, "notes_on_the_results": {"notes": ["Through its 12 O, Ba1 shares faces with 6 Ba, 2 Ho and 6 Pu, and corners with 12 Ba. Through its 12 O, Ba2 shares faces with 6 Ba, 3 Ho and 5 Pu, and corners with 12 Ba. Through its 6 O, Ho shares faces with 8 Ba, and corners with 6 Pu. Through its 6 O, Pu shares faces with 8 Ba, and corners with 3 Ho and 3 Pu (Pu–O–Pu 180°).", "The formation energy is relative to bcc Ba, hcp Ho (taken without spin, though weak 5d moments would lower that metal by about 20 meV per atom in r²SCAN with 4f frozen), distorted δ-Pu (not its usual form, antiferromagnetic in r²SCAN, unlike the real metal) and O₂ molecules.", "Any gap is under 0.05 eV. Its Fermi level lies less than 0.1 eV above a gap of about 0.7 eV, with 2 electrons between them for every 30 atoms, and less than 0.1 eV below a gap of about 0.7 eV, with 2 holes between them for every 30 atoms. r²SCAN puts the filled 5f levels of plutonium too high and the empty ones too low, which can close a gap. Such salts are usually insulators, so the real crystal may well have a gap.", "Its bands and formation energy have no values with spin–orbit coupling, since VASP, which has to add it for this crystal, doesn't find our DFT code's gap, or its lack of one."]}, "run_times": {"relaxation_and_ground_state": ["The learned potential PET-OMat, first guess at the structure, which DFT may not use (15 atoms): 10 s on 4 vCPUs (AMD EPYC).", "Our DFT code, r²SCAN single point, 9 runs (15 atoms, spin-polarised): from 32 s (144 k-points, light settings) to 68 s (100 k-points, light settings) on 4 vCPUs, summing to 7.4 min.", "Our DFT code, r²SCAN single point, 8 runs (spin-polarised): from 25 s (30 atoms, 50 k-points, light settings) to 4.0 min (30 atoms, 192 k-points) on 16 vCPUs (Intel Xeon), summing to 14 min.", "Our DFT code, r²SCAN relaxation, 4 runs (spin-polarised): from 75 s (15 atoms, 144 k-points, 6 steps) to 7.1 min (30 atoms, 72 k-points, 5 steps) on 16 vCPUs (Intel Xeon), summing to 17 min.", "Our DFT code, r²SCAN single point with band energies (30 atoms, 192 k-points, bands at 158 k-points, spin-polarised): 5.9 min on 16 vCPUs (Intel Xeon)."]}}